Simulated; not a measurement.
{"material": "amorphous SiO₂/largely crystalline HfO₂ with an oxide layer of 50% Be and 50% In", "family": "dipole layers between amorphous silica and largely crystalline hafnia", "design": {"dopant": "Be", "codopant": "In", "share": 50}, "added_cations_1e14_per_cm2": {"Be": 3.63, "In": 3.63}, "method": "Learned potentials made this structure. NEP89 quenched the two films, and PET-MAD relaxed them, and then, with every mass set to 25 u, melted the middle of the stack at 5000 K, held it at 3200 K for 4.5 ps, cooled it to 1400 K in 9 ps and then to 100 K, and relaxed it. r²SCAN at 500 eV (PAW, Γ point, dipole correction) then relaxed it for up to 12 steps, towards 0.12 eV/Å. Atoms tagged 0 stayed where the potentials put them, and those tagged 2 moved as one body. The undoped stacks' and crystalline oxides' values were calculated beforehand in the DFT code, with the same PAW files. A threshold shift is the vacuum step of a blank, which is the same stack with a layer of HfO₂, less this stack's.", "check_against_measurements": "This method missed its check: for six elements, differences between mean shifts were 0.32 V off, where 0.25 was allowed and predicting no change gives 0.44. That supports a large change's direction, and not its size. The other quantities are unchecked. No measured shift was compared for Be. No measured shift was compared for In.", "limits": "There is no silicon channel, gate metal or fixed charge, and the layer was put at the interface by hand. The potentials have no explicit long-range electrostatics. PET-MAD's energies favour large dipoles more than r²SCAN's do, so it probably exaggerates differences between layers. The slab's free faces can set its gap. The melt's height is fixed by an assumed volume for each oxide, which the added thickness mostly repeats.", "note": "This is one small glass. Its step scatters from glass to glass by 0.6 to 1.2 V, depending on the layer, so only the mean of many is a prediction. A state's shares are as the DFT code divides it among the atoms, and another division would give other shares.", "zero_of_the_shifts": "The blank only adds HfO₂ to HfO₂, which should shift nothing, yet its vacuum step lies 0.26 ± 0.05 V from that of the stack with no layer, for an unknown cause. So the zero of these shifts is unsure by about that much, and those from the blank were mostly more negative than the measured ones. This layer's mean shift is negative from the blank and positive from the stack with no layer, so the calculation doesn't show which way it moves a threshold.", "threshold_shift_of_all_cells_V": {"mean": -0.078, "standard_error": 0.077, "cells": 125, "mean_from_the_stack_with_no_layer": 0.182}, "r2SCAN": {"vacuum_step_hafnia_less_silica_eV": -0.911, "slab_gap_eV": 3.666, "highest_filled_state_shares": {"Si": 0.0, "O": 0.96, "Hf": 0.04, "In": 0.0, "Be": 0.0}, "lowest_empty_state_shares": {"Si": 0.04, "O": 0.55, "Hf": 0.08, "In": 0.31, "Be": 0.03}, "threshold_shift_V": -0.873, "largest_force_left_eV_per_angstrom": 0.073, "dopants": {"Be": {"effective_coordination_number": 2.95, "oxygen_bond_angstrom": 1.563, "share_of_its_oxygens_on_Si": 0.54, "share_of_its_oxygens_on_Hf": 0.46}, "In": {"effective_coordination_number": 4.93, "oxygen_bond_angstrom": 2.121, "share_of_its_oxygens_on_Si": 0.4, "share_of_its_oxygens_on_Hf": 0.7}}, "Si_O_Si_bridges": 42, "oxygens_on_one_Si": 12, "O_O_bonds": 0}, "structure_from_the_learned_potentials": {"cell_angstrom": [10.5, 10.5, 28.0], "elements": "Si Si Si O O Si O Si O O O O O Si O Si O Si O O O Si O O Si O O O O O Si Si Si O Si Si O Si O O O O Si O Si O O O O O Si Si O O O Si Si O O O Si O O Si O O O O O O O O O O Hf O Hf Hf Hf O O Hf O O O O O O Hf Hf O Hf Hf O O Hf Hf O O Hf Hf Hf O O O Hf O Hf O Hf Hf O O O O O Hf O O Hf O O O O O O O O O O Hf O O O O O Hf O O Hf O O O Hf In O Be Be O O O In O O Be O O O In O Be In", "tags": "011111111000010101011101111100100011001111100111110000000001000010010111211122221121122112212122121221212111221211121122111121211211222121222221111111111111111111", "positions_angstrom": [[6.223, 4.49, 6.371], [6.148, 4.366, 9.419], [8.271, 2.634, 10.452], [2.694, 5.855, 11.114], [0.842, 9.043, 13.282], [1.12, 5.721, 10.824], [0.955, 4.782, 9.486], [0.419, 5.332, 13.942], [0.55, 5.339, 12.315], [4.187, 0.811, 5.721], [7.568, 8.087, 5.822], [6.368, 3.982, 7.899], [7.666, 4.291, 5.623], [7.607, 7.342, 12.699], [9.73, 7.758, 7.304], [5.576, 0.03, 11.387], [4.166, 2.169, 7.915], [7.941, 1.281, 13.041], [9.373, 4.705, 7.558], [8.52, 2.409, 12.029], [4.753, 9.361, 12.042], [2.143, 9.489, 14.096], [4.89, 8.663, 6.176], [1.554, 9.994, 15.567], [9.959, 9.392, 12.55], [6.925, 5.757, 9.582], [8.935, 8.206, 12.882], [6.708, 9.86, 10.426], [3.679, 10.112, 8.014], [10.27, 10.38, 7.031], [7.409, 0.017, 9.136], [9.988, 9.17, 8.045], [6.169, 7.696, 6.631], [6.127, 0.39, 8.196], [6.39, 7.25, 9.798], [4.266, 5.676, 11.049], [9.416, 6.224, 5.274], [9.2, 7.764, 5.769], [9.449, 3.472, 9.803], [7.199, 7.588, 11.158], [2.826, 0.393, 13.695], [10.412, 9.569, 11.003], [1.07, 8.657, 10.251], [8.571, 9.499, 8.722], [10.389, 3.931, 8.57], [4.79, 7.195, 10.391], [8.242, 1.305, 9.571], [6.797, 3.274, 10.382], [0.486, 7.142, 10.424], [9.219, 0.236, 13.119], [9.216, 4.729, 5.928], [3.746, 9.859, 6.394], [6.428, 7.874, 8.255], [5.076, 3.48, 5.766], [2.205, 9.547, 5.854], [0.645, 10.102, 5.698], [0.906, 2.618, 6.028], [0.977, 9.071, 8.665], [0.717, 1.18, 5.226], [4.618, 4.608, 9.881], [3.995, 2.358, 6.295], [5.842, 6.102, 6.333], [2.51, 2.918, 5.903], [4.596, 0.791, 8.677], [4.65, 0.9, 10.307], [0.59, 2.769, 7.648], [10.373, 3.712, 5.352], [2.538, 8.779, 10.786], [10.183, 8.895, 5.003], [6.419, 7.713, 13.829], [6.471, 0.805, 12.529], [4.941, 5.383, 12.442], [9.778, 4.589, 21.175], [0.981, 8.402, 19.176], [8.132, 4.627, 17.382], [2.584, 5.37, 17.418], [1.029, 0.454, 21.468], [6.278, 8.362, 22.565], [2.774, 3.116, 22.567], [6.278, 9.836, 21.176], [4.492, 3.284, 19.083], [9.795, 1.984, 18.824], [6.277, 1.864, 20.982], [0.982, 0.625, 19.313], [8.012, 8.346, 18.823], [4.526, 1.819, 22.94], [1.028, 1.824, 22.94], [4.596, 0.747, 19.396], [6.273, 1.942, 18.868], [9.777, 3.118, 22.567], [2.779, 9.839, 21.182], [9.776, 7.212, 18.856], [6.274, 3.114, 22.567], [7.634, 9.561, 15.484], [1.028, 7.072, 22.941], [9.781, 8.367, 22.569], [2.928, 1.141, 15.568], [2.778, 1.866, 20.982], [3.166, 2.922, 16.793], [4.527, 0.452, 21.467], [4.525, 5.7, 21.461], [5.828, 9.118, 15.347], [6.281, 7.112, 20.978], [4.448, 6.234, 19.19], [8.023, 1.819, 22.938], [1.125, 9.703, 17.624], [8.0, 3.174, 18.807], [2.932, 1.89, 18.894], [8.028, 7.069, 22.934], [1.027, 5.705, 21.464], [6.353, 7.124, 18.75], [1.024, 4.266, 22.994], [6.314, 5.499, 17.601], [7.522, 4.783, 15.39], [1.175, 3.056, 18.592], [4.526, 4.26, 22.988], [1.283, 3.868, 16.734], [0.027, 6.737, 14.694], [9.784, 1.868, 20.984], [2.778, 8.364, 22.567], [4.956, 0.585, 15.431], [10.034, 8.388, 17.009], [6.608, 0.68, 17.354], [5.883, 2.943, 16.903], [8.026, 4.262, 22.99], [8.112, 5.89, 19.26], [9.78, 9.839, 21.18], [8.158, 0.709, 19.357], [9.728, 3.268, 16.98], [6.277, 4.586, 21.175], [2.485, 6.919, 18.866], [1.189, 2.278, 15.412], [4.529, 7.067, 22.934], [2.776, 7.116, 20.98], [9.788, 7.118, 20.981], [2.458, 8.027, 17.189], [8.026, 5.701, 21.463], [5.753, 8.184, 17.093], [2.774, 4.588, 21.179], [8.027, 0.45, 21.467], [4.53, 9.509, 22.992], [8.026, 9.511, 22.993], [1.03, 9.514, 22.997], [4.556, 4.476, 17.437], [9.698, 1.893, 15.333], [7.833, 1.852, 14.554], [5.965, 1.504, 16.234], [3.931, 8.485, 11.136], [7.853, 5.763, 13.06], [4.477, 5.554, 15.61], [3.242, 8.302, 14.334], [2.752, 6.713, 15.545], [9.819, 4.18, 14.276], [1.752, 4.958, 14.839], [10.011, 7.114, 16.077], [0.873, 5.865, 19.364], [2.771, 0.45, 17.468], [9.925, 0.628, 17.193], [5.922, 5.609, 14.22], [9.68, 5.956, 17.131], [8.444, 4.83, 14.181], [8.202, 9.87, 17.465]]}, "structure_after_r2SCAN": {"cell_angstrom": [10.5, 10.5, 28.0], "elements": "Si Si Si O O Si O Si O O O O O Si O Si O Si O O O Si O O Si O O O O O Si Si Si O Si Si O Si O O O O Si O Si O O O O O Si Si O O O Si Si O O O Si O O Si O O O O O O O O O O Hf O Hf Hf Hf O O Hf O O O O O O Hf Hf O Hf Hf O O Hf Hf O O Hf Hf Hf O O O Hf O Hf O Hf Hf O O O O O Hf O O Hf O O O O O O O O O O Hf O O O O O Hf O O Hf O O O Hf In O Be Be O O O In O O Be O O O In O Be In", "tags": "011111111000010101011101111100100011001111100111110000000001000010010111211122221121122112212122121221212111221211121122111121211211222121222221111111111111111111", "positions_angstrom": [[6.223, 4.49, 6.371], [6.121, 4.312, 9.418], [8.302, 2.602, 10.322], [2.672, 5.921, 10.991], [0.836, 8.948, 13.161], [1.107, 5.766, 10.685], [0.979, 4.877, 9.326], [0.365, 5.23, 13.699], [0.546, 5.214, 12.092], [4.187, 0.811, 5.721], [7.568, 8.087, 5.822], [6.368, 3.982, 7.899], [7.666, 4.291, 5.623], [7.598, 7.382, 12.511], [9.73, 7.758, 7.304], [5.628, 0.088, 11.355], [4.166, 2.169, 7.915], [7.868, 1.211, 13.019], [9.373, 4.705, 7.558], [8.466, 2.18, 11.868], [4.912, 9.27, 11.804], [2.22, 9.441, 13.812], [4.89, 8.663, 6.176], [1.688, 9.964, 15.28], [9.962, 9.442, 12.496], [6.895, 5.7, 9.642], [8.871, 8.311, 12.717], [6.995, 10.295, 10.536], [3.679, 10.112, 8.014], [10.27, 10.38, 7.031], [7.496, 0.143, 9.058], [9.988, 9.17, 8.045], [6.169, 7.696, 6.631], [6.127, 0.39, 8.196], [6.364, 7.198, 9.735], [4.22, 5.64, 10.922], [9.416, 6.224, 5.274], [9.2, 7.764, 5.769], [9.508, 3.548, 9.88], [7.177, 7.756, 10.986], [2.91, 0.326, 13.373], [10.438, 9.698, 10.965], [1.074, 8.717, 10.254], [8.571, 9.499, 8.722], [10.389, 3.931, 8.57], [4.758, 7.14, 10.268], [8.36, 1.493, 9.155], [6.799, 3.201, 10.339], [0.456, 7.214, 10.431], [9.268, 0.277, 13.194], [9.216, 4.729, 5.928], [3.746, 9.859, 6.394], [6.428, 7.874, 8.255], [5.076, 3.48, 5.766], [2.205, 9.547, 5.854], [0.645, 10.102, 5.698], [0.906, 2.618, 6.028], [0.977, 9.071, 8.665], [0.717, 1.18, 5.226], [4.566, 4.536, 9.786], [3.995, 2.358, 6.295], [5.842, 6.102, 6.333], [2.51, 2.918, 5.903], [4.596, 0.791, 8.677], [4.649, 0.918, 10.297], [0.59, 2.769, 7.648], [10.373, 3.712, 5.352], [2.549, 8.821, 10.781], [10.183, 8.895, 5.003], [6.396, 7.667, 13.633], [6.344, 0.774, 12.668], [4.908, 5.31, 12.291], [9.849, 4.458, 20.833], [1.044, 8.292, 18.844], [8.139, 4.511, 17.087], [2.674, 5.288, 17.134], [1.1, 0.323, 21.126], [6.349, 8.232, 22.223], [2.845, 2.985, 22.226], [6.349, 9.705, 20.834], [4.608, 3.171, 18.771], [9.88, 1.889, 18.507], [6.348, 1.733, 20.641], [1.044, 0.493, 18.98], [8.089, 8.255, 18.464], [4.597, 1.688, 22.598], [1.099, 1.693, 22.598], [4.693, 0.615, 19.044], [6.371, 1.834, 18.517], [9.849, 2.987, 22.226], [2.85, 9.708, 20.84], [9.832, 7.109, 18.526], [6.346, 2.984, 22.225], [7.678, 9.453, 15.159], [1.099, 6.941, 22.599], [9.852, 8.236, 22.227], [3.051, 1.11, 15.265], [2.849, 1.736, 20.64], [3.287, 2.863, 16.516], [4.598, 0.322, 21.125], [4.596, 5.57, 21.119], [5.847, 9.147, 15.118], [6.352, 6.982, 20.636], [4.522, 6.104, 18.857], [8.095, 1.689, 22.597], [1.209, 9.624, 17.3], [8.093, 3.07, 18.534], [3.051, 1.796, 18.569], [8.1, 6.939, 22.592], [1.098, 5.575, 21.123], [6.412, 7.087, 18.444], [1.095, 4.136, 22.652], [6.389, 5.533, 17.23], [7.588, 4.758, 15.069], [1.266, 2.932, 18.312], [4.597, 4.13, 22.647], [1.39, 3.789, 16.489], [-0.226, 6.595, 14.343], [9.855, 1.738, 20.642], [2.85, 8.234, 22.225], [5.07, 0.641, 15.161], [10.109, 8.319, 16.662], [6.783, 0.674, 16.959], [6.111, 2.99, 16.62], [8.097, 4.131, 22.648], [8.159, 5.787, 18.946], [9.851, 9.708, 20.839], [8.245, 0.581, 19.018], [9.822, 3.228, 16.695], [6.348, 4.455, 20.833], [2.541, 6.824, 18.544], [1.306, 2.26, 15.101], [4.6, 6.937, 22.592], [2.848, 6.985, 20.639], [9.859, 6.987, 20.64], [2.536, 7.945, 16.864], [8.098, 5.57, 21.121], [5.747, 8.204, 16.847], [2.846, 4.458, 20.837], [8.098, 0.32, 21.126], [4.601, 9.378, 22.65], [8.097, 9.38, 22.651], [1.101, 9.384, 22.656], [4.663, 4.438, 17.178], [9.794, 1.886, 15.027], [7.752, 1.835, 14.519], [6.306, 1.578, 15.772], [3.958, 8.45, 11.006], [7.894, 5.791, 12.748], [4.491, 5.413, 15.32], [3.308, 8.239, 14.014], [2.856, 6.652, 15.239], [9.799, 4.014, 13.942], [1.693, 4.982, 14.634], [9.955, 7.029, 15.762], [0.934, 5.749, 19.008], [2.858, 0.382, 17.15], [10.025, 0.572, 16.84], [5.982, 5.561, 13.994], [9.658, 5.895, 16.819], [8.493, 4.842, 13.868], [8.312, 9.794, 17.112]]}, "run_times": ["melt and quench of 2 cells with the learned potential PET-MAD, 64 runs (162 atoms): 2,107 to 5,176 s each on 4 vCPUs (AMD EPYC, Intel Xeon).", "r²SCAN relaxation, 128 runs (162 atoms): 114 to 849 s each on 16 vCPUs (AMD EPYC, Intel Xeon).", "HSE06 single point, 4 runs (162 atoms): 663 to 802 s each on 16 vCPUs (Intel Xeon)."]}